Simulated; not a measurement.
{"formula": "Y8As3PTe3", "space_group": "R-3m", "property": "electric field gradients and quadrupole couplings", "method": {"name": "r²SCAN+rVV10", "program": "dft", "known_error": "In our tests on 74 crystals, 83 quadrupole couplings of various elements lay typically 10% from the measured ones, and within 25% four times in five, though small ones can be far off."}, "notes": ["The gradients are for atoms at rest. Vzz is the tensor's principal value of largest size. A coupling is the size of eQVzz/h, for the isotope's tabulated quadrupole moment Q (Stone, IAEA, INDC(NDS)-0833, 2021). A site's number counts its element's sites in the structure's order.", "Spin–orbit coupling is left out, which can move the gradients at and beside Te. In our tests it moved some heavy elements' by next to nothing, and Bi's in Bi₂Se₃ by over half."], "caution": "Some of these results are doubtful; see the notes after them.", "structure": {"cell": {"a": 8.269, "c": 20.895}, "sites": [["Y", "6c", 0, 0, 0.239], ["Y", "18h", 0.1651, 0.8349, 0.5733], ["As", "9d", 0.5, 0, 0.5], ["P", "3b", 0, 0, 0.5], ["Te", "9e", 0.5, 0, 0]], "relaxed_in": "r²SCAN+rVV10", "starting_structure": "a calculated one from the Alexandria database"}, "values": {"sites": {"Y1": {"Vzz_1e21_V_per_m2": 0.49, "asymmetry": 0.0}, "Y2": {"Vzz_1e21_V_per_m2": 1.87, "asymmetry": 0.01}, "As": {"Vzz_1e21_V_per_m2": 1.46, "asymmetry": 0.41, "Vzz_axis": "at 77° to its shortest bond (to Y)", "isotope": "75As", "quadrupole_coupling_size_MHz": 11.0, "highest_NQR_line_MHz": 5.65}, "P": {"Vzz_1e21_V_per_m2": 0.19, "asymmetry": 0.0}, "Te": {"Vzz_1e21_V_per_m2": -2.0, "asymmetry": 0.4}}}, "ground_state": {"method": "r²SCAN+rVV10", "program": "dft", "energy_above_hull_meV_per_atom": 66, "magnetic_order": "none"}, "notes_on_the_results": {"notes": ["By Löwdin's projections, As's p orbital along the axis of Vzz holds 1.36 electrons, and the two across it 1.35 each on average. These counts move charge from anions to cations, so they compare only between sites with like neighbours, and to about 0.03 electron. In our tests an imbalance of under 0.2 electron followed the gradient poorly.", "At Y1, Y2, P and Te, a coarser mesh of k-points may change the gradient by up to a quarter, or by 0.04 × 10²¹ V/m² where it is small."]}, "run_times": {"this_property": ["r²SCAN+rVV10 single point with electric field gradients, 2 runs (15 atoms): 12 s (6×6×6 k-mesh) and 21 s (8×8×8 k-mesh) on 16 vCPUs (AMD EPYC).", "r²SCAN+rVV10 single point (15 atoms, 6×6×6 k-mesh): 25 s on 16 vCPUs (Intel Xeon).", "Together these used 15 vCPU-minutes."]}}